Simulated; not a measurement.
{"formula": "La4Pd12In", "space_group": "Im-3m", "property": "optical response and colour of a metal", "method": {"name": "r²SCAN", "program": "dft", "known_error": "In our tests on 21 metals, its reflectance near 633 nm missed the measured one by 4 percentage points in the median, but by 19 to 28 in copper, TiN and AuAl₂, and in an earlier test by 38 in VN."}, "notes": ["The spectrum is that of independent particles, without local fields or spin–orbit coupling. The free electrons' damping isn't calculated, but taken as 0.1 eV. The transitions between bands are smeared by 0.1 eV, and their lifetimes, which would smooth peaks and dips, are left out.", "A reflectance is a flat surface's at normal incidence, and the colour is that of its mirror reflection in daylight. They and ε are means over polarisations. The film is free-standing and has that mean ε, and the sunlight is AM1.5G. The sphere is far smaller than the wavelength, and a value for a range is a mean over photon energy. The dip is the lowest clear local minimum from 390 to 750 nm, and its place is only rough.", "r²SCAN misplaces the f levels of La, so the transitions from or to them are unreliable.", "The lowest plasmon is taken as the first energy at which ε₁ rises through zero with an ε₂ under 2, or under 5 if that zero is sharp. The strongest peak of energy loss can lie far higher. Over 8 eV ε₁ often grazes zero, so the plasmon can be many eV wide, and another zero could have counted. Its energy hasn't been tested against measurement."], "structure": {"cell": {"a": 8.694}, "sites": [["La", "8c", 0.25, 0.25, 0.25], ["Pd", "12d", 0.25, 0, 0.5], ["Pd", "12e", 0.3042, 0, 0], ["In", "2a", 0, 0, 0]], "relaxed_in": "r²SCAN", "starting_structure": "a calculated one from the Alexandria database"}, "values": {"unscreened_plasma_energy_of_free_electrons_eV": 2.87, "lowest_plasmon_eV": 10.11, "interband_onset_eV": null, "reflectance_percent": {"450 nm": 51, "550 nm": 47, "633 nm": 47, "650 nm": 47}, "permittivity_at_633_nm": {"ε1": 8.4, "ε2": 18}, "dip_in_reflectance": {"wavelength_nm": 740, "reflectance_percent": 44}, "interband_ε2": {"0.5 eV": 34, "0.75 eV": 35, "1 eV": 30, "1.25 eV": 20, "1.5 eV": 16, "2 eV": 18, "3 eV": 17, "5 eV": 9.3}, "colour_CIELAB": {"L*": 74, "a*": 1, "b*": -3, "C*": 3}, "sunlight_absorbed_by_an_opaque_piece_percent": 49, "daylight_through_a_10_nm_film_percent": 24, "absorption_of_a_small_sphere_in_water_um2_per_um3": {"400 to 700 nm": 12, "700 to 1350 nm": 6.2}, "mean_interband_ε2_from_800_to_2500_nm": 27}, "ground_state": {"method": "r²SCAN", "program": "dft", "energy_above_hull_meV_per_atom": 0, "magnetic_order": "none"}, "notes_on_the_results": {"notes": ["The mean ε₁ first rises through zero at 0.59 eV, but with an ε₂ of 35 that is too damped to count as a plasmon. The lowest zero that is sharp, or has little loss, is the plasmon at 10.11 eV.", "Up to 8 eV, the mean ε₂ of the transitions between bands has a local peak of 20 at 2.7 eV. It is already over 1 at 0.3 eV, the lowest energy that is looked at, so no onset is given. A clear window, in which it stays under 1 just above the plasmon, is looked for only where the plasmon lies under 5 eV.", "The absorption of a small sphere of it in water has no strong, clear peak between 0.5 and 5 eV, but rises to 56 μm² per μm³ by 5 eV. The sphere's plasmon needs ε₁ near −3.5 and a small ε₂."]}, "run_times": {"this_property": ["r²SCAN single point with independent-particle optics (17 atoms, 6×6×6 k-mesh, 342 bands, k·p interpolation between the k-points): 3.0 min on 4 vCPUs (AMD EPYC)."]}}